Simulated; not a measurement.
{"formula": "CaAlF5", "space_group": "C2/c", "property": "point defect", "of": {"defect": "Co on Al's site"}, "method": {"name": "r²SCAN supercell at one k-point, searched from several starting structures in PBEsol, corrected for its size, and set against HSE06's band edges", "program": "VASP 6.6.1, with our DFT code for the band edges and the permittivity, and pydefect 0.10.1 for the correction", "known_error": "Twenty-nine levels of Ti to Cu, nearly all in tetrahedral semiconductors, were 0.2 eV from measured ones on average, but both in gaps of over 3.5 eV were 0.8 too high; formation energies were 0.5 eV off for Schottky and Frenkel pairs, nearly all in halides, and a like calculation of neutral oxygen vacancies was 0.8 eV off."}, "notes": ["Charges from +2 to −2 were calculated, in a supercell of 70 atoms whose images lie 9.7 Å apart. There, at one mean-value k-point, away from Γ, VASP relaxed 27 defect structures with PBEsol, and then, with r²SCAN, the best at each charge that the defect held. A relaxation stops, often at its first step in the second functional, once it is predicted to gain under 4 meV more in the first or 8 meV in the second, and that gain is counted. One that runs out of steps may have up to 50 meV left. The size correction (after Kumagai and Oba) uses a static permittivity of 4.4 to 6.6 by axis.", "An electron that might trap itself beside it wasn't sought. Only the nearest neighbours are listed, so longer bonds may be left out.", "The remaining notes are on the crystal's structure and ground state.", "The gap of a halide in r²SCAN is typically 25 to 35% too narrow, by our tests."], "caution": "Some of these results are doubtful; see the notes after them.", "values": {"stable_charges": null, "transition_levels": null, "formation_energy_with_fermi_level_at_valence_band_top_eV": null, "formation_energy_with_fermi_level_in_mid_gap_eV": null}, "structure": {"cell": {"a": 8.722, "b": 6.311, "c": 7.324, "beta": 114.95}, "sites": [["Ca", "4e", 0, 0.4553, 0.25], ["Al", "4a", 0, 0, 0], ["F", "4e", 0, 0.0598, 0.25], ["F", "8f", 0.0123, 0.2836, 0.9725], ["F", "8f", 0.2219, 0.0188, 0.6139]], "relaxed_in": "r²SCAN", "starting_structure": "a measured one from the Crystallography Open Database"}, "ground_state": {"method": "r²SCAN", "program": "our DFT code", "energy_above_hull_meV_per_atom": 5, "magnetic_order": "none"}, "notes_on_the_results": {"notes": ["The band edges are HSE06's, by our DFT code, 9.6 eV apart. Aligned by the mean electrostatic potential, HSE06's valence-band top lies 1.11 eV below r²SCAN's, and its conduction-band bottom 0.31 eV above r²SCAN's, whose gap is 8.21 eV with the supercell's settings. Unless it is said below, a deep level stays put while those edges move, so its depth changes by that edge's shift.", "The defect's levels aren't settled, since at a charge of +2 a run didn't finish or didn't settle.", "The study goes on without counting those runs of the defect, so none of the numbers below is settled. As the Fermi level rises through the gap, the defect's charge goes from +1 to 0, then −1, then −2. (+1/0) lies 1.61 eV above the valence-band top and 8.02 eV below the conduction-band bottom. (0/−1) lies 4.92 eV above the valence-band top and 4.71 eV below the conduction-band bottom. (−1/−2) lies 9.06 eV above the valence-band top and 0.57 eV below the conduction-band bottom.", "At a charge of 0, with four unpaired electrons and 83% of the atoms' spin on one Co, it has 6 F at 1.80 to 1.97 Å, where Al had 6 F at 1.76 to 1.87 Å. At a charge of −1, with three unpaired electrons and 92% of the atoms' spin on one Co, it has 6 F at 1.92 to 2.08 Å, where Al had 6 F at 1.76 to 1.87 Å. At a charge of +1, with one unpaired electron and 78% of the atoms' spin on one Co, it has 6 F at 1.74 to 1.83 Å, where Al had 6 F at 1.76 to 1.87 Å. At a charge of −2, with two unpaired electrons and 96% of the atoms' spin on one Co, it has 6 F at 2.09 to 2.16 Å, where Al had 6 F at 1.76 to 1.87 Å, and 2 F atoms have moved 0.9 to 1.0 Å off their sites.", "Formation energy, not settled: 0.17 eV with the Fermi level in mid-gap (−1.44 eV at the valence-band top and −5.12 eV at the conduction-band bottom), under the conditions of growth that favour the defect most, with chemical potentials, counted from the elements at 0 K, of −5.42 eV for Co and −12.21 eV for Al, in equilibrium with solid AlF₃ from the Materials Project, solid CaF₂ from the Materials Project and solid CaCoF₅ from OQMD. Where the energy is below zero, the defect would form until it had moved the Fermi level. These energies put the crystal 5 meV per atom above its competing phases of other formulas, which is within the functional's error, so it is taken as level with them, which narrows the chemical potentials' range or fixes them.", "At a charge of −1 the defect can capture a hole from the valence-band top, which frees 4.92 eV. Its luminescence isn't settled, since its levels aren't, so these numbers are only for information. The atoms then move, by 2.0 amu^½ Å in mass-weighted distance, and give 1.47 eV to phonons, so the emission peaks at 3.45 eV. Of that relaxation, 0.67 eV is the correction for the cell's size, mostly for the ions' polarisation beyond it. The motion and its forces are only those within the cell. By the forces that set off that motion, the phonons' mean energy is 70 meV, and so the Huang–Rhys factor is 21. That makes the band 0.76 eV wide at half its height in the cold, and 0.81 eV at 300 K. The two states' parabolas cross 2.0 eV up, which is the classical barrier to capture without light. Any error in HSE06's gap passes into these energies.", "At a charge of +2 and −2 at least one starting structure didn't settle, or rearranged the whole cell, and is left out. Where Co has a partly filled d or f shell, its levels are less sure, since r²SCAN misplaces such a shell."]}, "run_times": {"this_property": ["Our DFT code, r²SCAN single point (14 atoms, 60 k-points): 7 s on 4 vCPUs (AMD EPYC).", "Our DFT code, HSE06 single point with band energies (14 atoms, 32 k-points, bands at 2 k-points): 44 s on 16 vCPUs (AMD EPYC).", "Our DFT code, r²SCAN single point with band energies (14 atoms, 100 k-points, bands at 4 k-points): 11 s on 4 vCPUs (AMD EPYC).", "Our DFT code, r²SCAN DFPT Γ-point phonons, permittivity and Born charges with their ground state (14 atoms, 60 k-points, further k-points of its own for the field's response): 19 s on 16 vCPUs (AMD EPYC).", "pydefect, finite-size charge corrections, 28 runs: 2 to 3 s each on 4 vCPUs, summing to 64 s.", "Its runs, timed or not, include those on the perfect crystal, and any on an element, but not those behind its hull of competing phases."]}}